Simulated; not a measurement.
{"formula": "RbGaCr2O8", "space_group": "C2/m", "property": "phonon spectrum", "method": {"name": "harmonic phonons by finite displacements in r²SCAN", "program": "The DFT code for the forces and phonopy 4.13 for the interpolation, with our own scripts for the force constants and sums", "known_error": "In our tests of r²SCAN on insulators without moments, the highest optical frequency at Γ, without any longitudinal shift, was typically 1.3% from the measured one (91 crystals) and the entropy at 298 K 1.2% (62), with nine in ten within about 6 and 4%, but one soft polar mode was 30% too low."}, "notes": ["The force constants are from frozen waves at 9 distinct wavevectors, on a superlattice that is at least 10 Å across.", "The LO–TO splitting is from Born charges and ε∞ found by perturbation theory with r²SCAN.", "The optical frequencies at Γ are without the shift of the longitudinal modes.", "The sums over the modes are given whether or not the crystal survives to each temperature, and leave out anharmonicity and thermal expansion.", "An instability between the calculated wavevectors could be missed, as could a weak one to a uniform strain.", "The Debye temperature is that of a Debye spectrum with the same mean frequency, and can lie far from the usual one, which rests on the sound waves.", "The dispersion's lines are in the reciprocal axes of the conventional cell, and run from Γ up to the wave that doubles the primitive cell. A point with * is interpolated, which is least sure for the lowest branches, and can make a real mode imaginary. At ζ = 0 the longitudinal modes have their shift for that direction.", "Wavevectors q are in the reciprocal axes of the conventional cell.", "The remaining notes are on the crystal's structure and ground state.", "In a chromate or an alkali metal's vanadate, the gap in r²SCAN can be too wide, as four were by 15 to 23% in our tests."], "values": {"has_imaginary_modes": false, "highest_frequency_cm-1": 1043, "optical_frequencies_at_gamma_cm-1": [54, 71, 90, 107, 119, 134, 140, 144, 149, 193, 200, 220, 256, 283, 316, 357, 366, 376, 398, 402, 404, 411, 441, 459, 468, 817, 865, 868, 888, 962, 968, 987, 1038], "highest_longitudinal_frequency_at_gamma_cm-1": 1043, "frequencies_at_zone_boundary_cm-1": {"q = (0, 0, 1/2)": [30, 39, 46, 53, 57, 91, 98, 130, 135, 141, 141, 154, 194, 196, 220, 258, 279, 331, 362, 366, 375, 397, 402, 405, 411, 441, 459, 476, 817, 865, 868, 889, 968, 971, 1039, 1042], "q = (1, 0, 1/2)": [38, 61, 71, 82, 85, 94, 99, 130, 150, 154, 171, 190, 198, 224, 238, 247, 255, 312, 337, 352, 374, 375, 400, 408, 410, 454, 463, 479, 831, 878, 917, 922, 960, 997, 998, 1032], "q = (1/2, 1/2, 0)": [48, 53, 65, 88, 92, 98, 116, 127, 164, 169, 191, 194, 216, 217, 238, 246, 267, 306, 329, 351, 365, 388, 398, 411, 423, 440, 469, 471, 843, 882, 899, 918, 961, 996, 1007, 1025], "q = (1, 0, 0)": [50, 57, 71, 76, 88, 90, 94, 135, 146, 159, 171, 188, 198, 226, 238, 249, 256, 311, 337, 356, 369, 374, 394, 406, 413, 453, 464, 481, 832, 877, 920, 922, 957, 994, 1006, 1032], "q = (1/2, 1/2, 1/2)": [52, 58, 70, 84, 92, 105, 119, 122, 159, 163, 191, 193, 217, 218, 238, 246, 267, 306, 328, 351, 367, 388, 400, 402, 423, 444, 468, 470, 842, 881, 904, 920, 957, 996, 1005, 1026]}, "dispersion_cm-1": {"(ζ, 0, 0)": {"ζ = 0": [0, 0, 0, 58, 71, 91, 108, 119, 134, 140, 144, 150, 193, 200, 256, 267, 283, 327, 357, 366, 376, 398, 402, 411, 416, 441, 459, 470, 817, 865, 868, 925, 968, 983, 1025, 1038], "ζ = 1/2*": [37, 44, 55, 72, 75, 91, 102, 129, 140, 151, 154, 172, 192, 216, 236, 256, 288, 300, 353, 358, 381, 392, 392, 406, 414, 446, 461, 475, 825, 871, 900, 923, 961, 988, 1016, 1035], "ζ = 1": [50, 57, 71, 76, 88, 90, 94, 135, 146, 159, 171, 188, 198, 226, 238, 249, 256, 311, 337, 356, 369, 374, 394, 406, 413, 453, 464, 481, 832, 877, 920, 922, 957, 994, 1006, 1032]}, "(0, ζ, 0)": {"ζ = 0": [0, 0, 0, 54, 74, 91, 107, 119, 134, 140, 144, 149, 200, 220, 224, 283, 294, 316, 357, 374, 376, 398, 402, 404, 411, 441, 463, 468, 817, 868, 888, 962, 968, 980, 987, 1038], "ζ = 1/2*": [46, 57, 66, 84, 101, 103, 132, 135, 148, 153, 182, 190, 206, 224, 244, 263, 283, 283, 334, 350, 371, 383, 386, 410, 440, 441, 448, 476, 862, 869, 896, 932, 955, 994, 1006, 1025], "ζ = 1": [50, 57, 71, 76, 88, 90, 94, 135, 146, 159, 171, 188, 198, 226, 238, 249, 256, 311, 337, 356, 369, 374, 394, 406, 413, 453, 464, 481, 832, 877, 920, 922, 957, 994, 1006, 1032]}, "(0, 0, ζ)": {"ζ = 0": [0, 0, 0, 54, 71, 91, 119, 125, 134, 140, 144, 150, 193, 200, 220, 256, 283, 329, 360, 366, 376, 398, 402, 404, 411, 441, 459, 476, 817, 865, 868, 888, 968, 971, 1038, 1043], "ζ = 1/4*": [19, 24, 37, 52, 63, 91, 109, 129, 134, 141, 142, 152, 193, 198, 220, 257, 281, 330, 361, 366, 376, 398, 402, 405, 411, 441, 459, 476, 817, 865, 868, 888, 968, 971, 1038, 1043], "ζ = 1/2": [30, 39, 46, 53, 57, 91, 98, 130, 135, 141, 141, 154, 194, 196, 220, 258, 279, 331, 362, 366, 375, 397, 402, 405, 411, 441, 459, 476, 817, 865, 868, 889, 968, 971, 1039, 1042]}}, "density_of_states": {"bin_width_cm-1": 100, "percent_of_modes": [15, 20, 13, 15, 14, 0, 0, 0, 7, 9, 6]}, "mean_frequency_cm-1": 400, "mean_frequency_by_element_cm-1": {"Rb": 73, "Ga": 217, "Cr": 456, "O": 449}, "debye_temperature_of_the_mean_frequency_K": 767, "widest_gap_cm-1": 336, "branch_groups": [{"branches": 28, "range_cm-1": [0, 481], "kinetic_energy_percent": {"O": 64, "Cr": 15, "Ga": 11, "Rb": 11}}, {"branches": 8, "range_cm-1": [817, 1043], "kinetic_energy_percent": {"O": 76, "Cr": 24}}], "zero_point_energy_meV_per_atom": 74.3, "vibrational_free_energy_meV_per_atom": {"50 K": 74, "100 K": 71, "200 K": 60, "298 K": 41, "600 K": -52, "1000 K": -229}, "vibrational_entropy_J_per_K_mol_atoms": {"50 K": 2.5, "100 K": 7.0, "200 K": 15.3, "298 K": 21.9, "600 K": 36.2, "1000 K": 48.1}, "isochoric_heat_capacity_J_per_K_mol_atoms": {"50 K": 4.3, "100 K": 9.0, "200 K": 14.9, "298 K": 18.1, "600 K": 22.4, "1000 K": 23.9}, "isochoric_specific_heat_at_298_K_J_per_g_K": 0.562, "mean_on_site_force_constant_N_per_m": {"Rb": 31, "Ga": 247, "Cr": 1011, "O": 281}, "rms_displacement_along_one_axis_at_298_K_Å": {"Rb": 0.152, "Ga": 0.096, "Cr": 0.094, "O": 0.128}, "rms_displacement_along_one_axis_at_0_K_Å": {"Rb": 0.055, "Ga": 0.041, "Cr": 0.041, "O": 0.065}, "rms_displacement_by_axis_at_298_K_Å": {"Rb": {"a": 0.181, "b": 0.151, "c": 0.117}, "Ga": {"a": 0.096, "b": 0.08, "c": 0.11}, "Cr": {"a": 0.098, "b": 0.082, "c": 0.099}, "O": {"a": 0.132, "b": 0.122, "c": 0.131}}}, "structure": {"cell": {"a": 8.59, "b": 5.442, "c": 8.035, "beta": 95.94}, "sites": [["Rb", "2a", 0, 0, 0], ["Ga", "2c", 0, 0, 0.5], ["Cr", "4i", 0.3771, 0, 0.695], ["O", "4i", 0.2278, 0, 0.5518], ["O", "4i", 0.3231, 0, 0.8794], ["O", "8j", 0.0159, 0.2491, 0.327]], "relaxed_in": "r²SCAN", "starting_structure": "a calculated one from the Materials Cloud three-dimensional crystals database, as copied in the data set Massive Atomic Diversity"}, "ground_state": {"method": "r²SCAN", "program": "dft", "energy_above_hull_meV_per_atom": 0, "magnetic_order": "none"}, "notes_on_the_results": {"notes": ["The zone's boundary is listed only where a wave doubles the cell. The softest mode there has 40% of its kinetic energy on O, 34% on Cr and 26% on Ga, and moves the atoms mostly along a."]}, "run_times": {"this_property": ["r²SCAN single point, 27 runs (12 atoms, 128 k-points): 17 to 33 s each on 4 vCPUs (AMD EPYC), summing to 12 min.", "r²SCAN single point, 115 runs: from 9 s (24 atoms, 64 k-points) to 68 s (48 atoms, 32 k-points) on 16 vCPUs, summing to 41 min.", "r²SCAN DFPT permittivity and Born charges with their ground state (12 atoms, 96 k-points, further k-points of its own for the field's response): 14 s on 16 vCPUs (AMD EPYC).", "phonopy, phonon spectrum and thermal properties from given force constants (12 atoms): 3 s on 4 vCPUs (AMD EPYC).", "phonopy, phonon density of states from given force constants (12 atoms): 2 s on 4 vCPUs (AMD EPYC).", "phonopy, phonon dispersion from given force constants (12 atoms): 2 s on 4 vCPUs (AMD EPYC).", "Together these used 12 vCPU-hours."]}}